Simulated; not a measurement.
{"formula": "Sr2CoIrO6", "space_group": "P-1", "property": "electronic permittivity and Born charges", "method": {"name": "HSE06 perturbation theory, with the ions held, on the structure from r²SCAN+U (U = 2.3 eV on Co), in its magnetic order", "program": "dft", "known_error": "In our tests of HSE06 on 15 magnetic insulators, beside four in which it gave no value or didn't finish, the electronic permittivity was typically 6% from the measured one, and no crystal's mean error was much over 10%, except in two compounds of Eu, whose values were 20 and 51% too high, but no tested crystal had a moment on a 4d or 5d metal."}, "notes": ["The indices and the reflectance, at normal incidence, hold well below the gap and above the vibrations, and the polarisability is by Clausius and Mossotti's relation. A single permittivity is a mean over directions, and the single index and the reflectance follow from the mean electronic permittivity. The principal indices are listed lowest first, and the birefringence is their spread.", "Tensors have x along a and y in the plane of a and b, and a Born tensor is that of the atom at its site's listed position, with a row for each direction of the field. An element's sites are numbered in the structure's order.", "The structure's stability wasn't tested in HSE06.", "The values leave out spin–orbit coupling.", "The remaining notes are on the crystal's structure and ground state.", "With spin–orbit coupling a gap in r²SCAN+U is usually too narrow, so it needn't be nearer the real one than the gap without.", "The magnetic orders were compared without spin–orbit coupling, which is strong on Ir, and can change which is lowest.", "r²SCAN+U can choose the wrong magnetic order, or give one to a crystal that really has none.", "With a U, an order of the d orbitals can distort a crystal far more than it really does."], "caution": "Some of these results are doubtful; see the notes after them.", "values": {"electronic_permittivity": 6.64, "refractive_index": 2.58, "principal_refractive_indices": [2.457, 2.606, 2.662], "birefringence": 0.205, "reflectance_below_the_gap": 0.194, "electronic_polarisability_Å3_per_formula_unit": 19.2, "electronic_permittivity_tensor": [[6.59, 0.52, -0.04], [0.52, 6.53, 0.05], [-0.04, 0.05, 6.79]], "born_charges_e": [{"site": "Sr1", "mean": 2.58, "tensor": [[2.55, -0.08, 0.06], [-0.13, 2.6, -0.11], [0.12, 0.08, 2.57]]}, {"site": "Sr2", "mean": 2.55, "tensor": [[2.54, 0.17, -0.03], [0.17, 2.56, -0.09], [-0.1, 0.11, 2.55]]}, {"site": "Co1", "mean": 2.88, "tensor": [[3.06, -0.27, -0.28], [-0.51, 2.88, 0.2], [-0.02, 0.12, 2.72]]}, {"site": "Co2", "mean": 2.83, "tensor": [[2.75, -0.68, -0.33], [-0.41, 3.14, 0.05], [0.11, -0.13, 2.59]]}, {"site": "Ir1", "mean": 7.31, "tensor": [[7.08, 0.5, -0.16], [0.19, 7.44, -0.1], [-0.04, 0.56, 7.4]]}, {"site": "Ir2", "mean": 7.31, "tensor": [[7.38, 0.32, -0.13], [0.52, 7.06, -0.1], [0.14, 0.68, 7.49]]}, {"site": "O1", "mean": -2.54, "tensor": [[-1.7, -0.04, 0.16], [-0.01, -1.74, -0.32], [0.1, -0.75, -4.18]]}, {"site": "O2", "mean": -2.45, "tensor": [[-2.53, -1.33, 0.23], [-1.1, -3.24, 0.29], [0.07, 0.23, -1.57]]}, {"site": "O3", "mean": -2.51, "tensor": [[-3.25, -1.23, 0.31], [-1.31, -2.6, 0.17], [0.14, 0.05, -1.67]]}, {"site": "O4", "mean": -2.67, "tensor": [[-3.33, 1.29, -0.22], [1.25, -2.83, 0.15], [-0.2, 0.19, -1.85]]}, {"site": "O5", "mean": -2.63, "tensor": [[-2.92, 1.19, -0.15], [1.23, -3.2, 0.15], [-0.13, 0.2, -1.78]]}, {"site": "O6", "mean": -2.5, "tensor": [[-1.51, 0.09, 0.09], [0.01, -1.82, -0.27], [-0.09, -0.71, -4.16]]}]}, "structure": {"cell": {"a": 5.568, "b": 5.59, "c": 7.917, "alpha": 89.93, "beta": 89.9, "gamma": 89.52}, "sites": [["Sr", "2i", 0.0192, 0.5038, 0.7507], ["Sr", "2i", 0.4791, 0.003, 0.2489], ["Co", "1a", 0, 0, 0], ["Co", "1h", 0.5, 0.5, 0.5], ["Ir", "1b", 0, 0, 0.5], ["Ir", "1e", 0.5, 0.5, 0], ["O", "2i", 0.013, 0.9498, 0.2586], ["O", "2i", 0.213, 0.2684, 0.4776], ["O", "2i", 0.2341, 0.2823, 0.0214], ["O", "2i", 0.273, 0.788, 0.5311], ["O", "2i", 0.2808, 0.7651, 0.9687], ["O", "2i", 0.494, 0.5492, 0.2415]], "relaxed_in": "r²SCAN+U (U = 2.3 eV on Co)", "starting_structure": "a calculated one from the Alexandria database"}, "ground_state": {"method": "r²SCAN+U", "program": "dft", "energy_above_hull_meV_per_atom": 0, "magnetic_order": "antiferromagnetic"}, "notes_on_the_results": {"notes": ["Where the gap without exact exchange is narrow or closed, as it is here, HSE06's electronic permittivity can be far off.", "The remaining notes are on the crystal's structure and ground state.", "The crystal's relaxation began in space group P2_1/c with 20 atoms in the primitive cell, and didn't keep that symmetry.", "The ground state's band edges weren't searched for again with spin–orbit coupling, so its gap with that may be too wide.", "The crystal has moments on Ir, which has no U, and in our tests on such compounds the gap in r²SCAN+U was typically a third of HSE06's."]}, "run_times": {"this_property": ["HSE06 single point, with its SCF unconverged (40 atoms, 16 k-points, spin-polarised): 3.6 min on 16 vCPUs (AMD EPYC).", "HSE06 single point (40 atoms, 16 k-points, spin-polarised): 2.1 h on 16 vCPUs (Intel Xeon).", "HSE06 DFPT permittivity and Born charges with their ground state (40 atoms, 16 k-points, further k-points of its own for the field's response, spin-polarised): 51 min on 32 vCPUs (Intel Xeon).", "Together these used 62 vCPU-hours."]}}